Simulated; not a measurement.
{"property": "migration barrier, by several methods", "host": "La2O3", "host_structure": "hexagonal", "defect": "interstitial Ag", "charge": 1, "unpaired_electrons": 0, "definition": "The highest point of the lowest path that was found on which the guest can travel without end in at least one direction, counted from the defect's lowest form (a form is a relaxed local minimum), at a fixed charge and spin. As for diffusion in equilibrium, the path needn't pass through that form, though a guest that starts there has to get out of it first. The guest may take a host atom's site while that atom stays beside it (within 3.3 Å for the lowest form, unless the path has a lower one, and about 4.7 Å on the way, or 0.3 Å more in the larger cell). It leaves out the energy to form the defect, and any trapping at others. That path is r²SCAN's, for travel within the (0 0 1) plane. A rough first look in r²SCAN tried the charges +2, +1 and 0. This one was taken as the lowest of those over part of the gap. It needn't be the stable one at a given Fermi level.", "in_every_method": "The structures are r²SCAN's, in fixed supercells on the host's r²SCAN lattice, and the other methods' values are at those. A method shares the doubts of those that it builds on. There is no zero-point, thermal or spin–orbit term, and the two functionals have no added dispersion term. The values are for supercells with no spin polarisation, and a state with opposite moments on two parts of the defect can be lower. A charged cell has a uniform background, and no correction, which would nearly cancel in a barrier.", "check_against_measurements": "The only measured barriers of interstitials in oxides were of H, Li and He in TiO₂, SnO₂ and In₂O₃. The methods agreed far better with each other than with those. The search can miss a lower form or path, which no later method would mend, and a measured barrier can include trapping or be along a harder direction.", "methods": [{"method": "r²SCAN", "program": "dft", "how": "Plane-wave PAW DFT, on the host's r²SCAN lattice, with the supercell fixed and all atoms free. Forms were relaxed from many starts and joined by climbing-image elastic bands, in r²SCAN at 420 eV, in 90 sites with one mean-value k-point. The search then went on from its low forms and hops in 240 sites with the Γ point. In all it took 62 relaxations and 22 bands in r²SCAN. r²SCAN's barrier is from single points on the deciding structures, at 520 eV with one mean-value k-point. Those runs were made earlier, and aren't among the times below.", "known_error": "It missed 5 measured barriers in oxides by 0.42 eV on average (at worst 1.16 too low).", "barrier_eV": 0.85}, {"method": "HSE06", "program": "dft", "how": "r²SCAN's value, plus the change from r²SCAN to HSE06 in self-consistent single points, in 90 sites at 520 eV with one mean-value k-point.", "known_error": "It missed 5 measured barriers in oxides by 0.44 eV on average (at worst 1.17 too low).", "barrier_eV": 0.72}, {"method": "RPA+ on r²SCAN's orbitals", "program": "dft", "how": "r²SCAN's value, plus the change from r²SCAN to exact exchange with random-phase correlation and a local short-range correction, evaluated once on r²SCAN's orbitals. That is for the whole cell of 90 sites at 500 eV, without the cores' correlation, at the one k-point (½, ½, 0).", "known_error": "It missed 5 measured barriers in oxides by 0.47 eV on average (at worst 1.16 too low). Another k-point moved its change by up to 0.24 eV in a test with a small gap, and by 0.03 or less in four others.", "barrier_eV": 1.08, "each_run_with_its_scf": ["36.7 minutes on 32 vCPUs, with 27 GiB", "35.1 minutes on 32 vCPUs, with 27 GiB"]}, {"method": "RPA+ on HSE06's orbitals", "program": "dft", "how": "HSE06's value, plus the change from HSE06 to exact exchange with random-phase correlation and a local short-range correction, evaluated once on HSE06's orbitals. That is for the whole cell of 90 sites at 500 eV, without the cores' correlation, at the one k-point (½, ½, 0).", "known_error": "It missed 5 measured barriers in oxides by 0.47 eV on average (at worst 1.16 too low). Other k-points moved its change by up to 0.05 eV in five hops in Si and Ge.", "barrier_eV": 1.05, "each_run_with_its_scf": ["42.2 minutes on 32 vCPUs, with 43 GiB", "40.1 minutes on 32 vCPUs, with 43 GiB"]}, {"method": "CCSD(T) embedded in RPA+", "program": "dft", "how": "The value in RPA+ on HSE06's orbitals, plus the change when coupled cluster with singles, doubles and perturbative triples replaces it for a region around the defect, in the same cell and at the same k-point. It keeps about 8 to 11 virtual natural orbitals for each occupied one, with an MP2 correction for more. The rest of the crystal stays in RPA+.", "known_error": "It missed 5 measured barriers in oxides by 0.46 eV on average (at worst 1.13 too low). A larger region or more virtual orbitals moved it by up to 0.03 eV in five simple closed-shell hops.", "why_null": "It wasn't run, since a region of whole shells, with all the nearest neighbours of the atoms that change, would have over about 48 occupied orbitals, the limit that was set for these machines' memory.", "barrier_eV": null}], "structures": {"about": "r²SCAN's places in the smaller cell, in Å, of the atoms near the change, at the minimum and then at the saddle, where like atoms are paired by nearness. The saddle needn't lie beside the minimum, so the arrows needn't show a single hop, and an atom's periodic image may be nearer to the guest than the place that is shown.", "unit_cell_ang": [[3.936, 0.0, 0.0], [-1.968, 3.408, 0.0], [0.0, 0.0, 6.124]], "supercell_ang": [[-5.904, 10.225, 0.0], [-5.904, -10.225, 0.0], [0.0, 6.817, 12.248]], "atoms": ["Ag 0.00 0.00 0.00 → 1.97 0.00 0.00", "O 1.95 1.13 -0.93 → 1.97 1.02 -1.77", "O 1.95 -1.13 0.94 → 1.97 -1.02 1.77", "La 2.07 1.20 1.66 → 1.97 1.45 2.31", "O 3.95 2.28 0.87 → 3.73 2.23 0.90", "O 2.01 3.38 3.05 → 1.97 3.66 3.04", "La 3.92 2.27 -1.56 → 3.96 2.30 -1.56", "La 3.93 -2.27 1.57 → 3.96 -2.30 1.57", "La 0.00 2.39 -1.65 → -0.03 2.31 -1.56", "La 0.00 -2.39 1.66 → -0.03 -2.30 1.57", "O 0.00 2.25 0.94 → 0.21 2.23 0.90", "O 0.00 -2.25 -0.93 → 0.21 -2.23 -0.89", "O -1.95 1.13 -0.93 → -1.92 1.15 -0.88", "La 2.07 -1.20 -1.66 → 1.97 -1.45 -2.30", "O -1.95 -1.13 0.94 → -1.92 -1.15 0.88", "O 3.93 0.05 3.05 → 4.20 0.19 3.20", "O 1.97 1.14 5.25 → 1.97 1.21 4.99", "O 0.00 0.00 3.18 → -0.26 0.19 3.20", "La 1.94 1.12 -4.59 → 1.97 1.17 -4.52", "La 1.94 -1.12 4.59 → 1.97 -1.17 4.53", "O 1.92 3.43 -3.04 → 1.97 3.55 -3.11", "O 1.92 -3.43 3.05 → 1.97 -3.55 3.11", "La -2.07 -1.20 -1.65 → -1.91 -1.14 -1.55", "La -2.07 1.20 1.66 → -1.91 1.14 1.56", "O 0.00 0.00 -3.17 → -0.26 -0.19 -3.20", "O 3.93 -0.05 -3.04 → 4.20 -0.19 -3.20", "O 3.95 -2.28 -0.86 → 3.73 -2.23 -0.89", "La 0.00 2.25 4.59 → -0.18 2.27 4.67", "La 3.95 2.28 4.59 → 4.11 2.27 4.67"]}, "run_times": ["r²SCAN single point, in the DFT code, 2 runs (91 atoms): 16 to 18 s each on 16 vCPUs (AMD EPYC).", "HSE06 single point, in the DFT code, 2 runs (91 atoms): 75 to 85 s each on 16 vCPUs (AMD EPYC).", "RPA+ single point on r²SCAN's orbitals, in the DFT code, 2 runs (91 atoms): 2,107 to 2,204 s each on 32 vCPUs (AMD EPYC).", "RPA+ single point on HSE06's orbitals, in the DFT code, 2 runs (91 atoms): 2,407 to 2,531 s each on 32 vCPUs (AMD EPYC)."]}